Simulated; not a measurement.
{"formula": "Tl2Cu(SeO3)2", "space_group": "C2/m", "property": "relaxed structure and formation energy", "method": {"name": "r²SCAN+U+rVV10 (U = 3 eV on Cu)", "program": "our DFT code", "known_error": "On oxides, oxysalts and halides of mono- and divalent Cu in our tests, each left out of the fit of its elements' energies, it missed measured formation enthalpies by 0.02 eV per atom on average. Its competing phases and elements may have used any of our builds. Put on one zero, their energies agreed within 0.13 meV per atom in nine of ten, but about one magnetic run in fifty ended in another state."}, "notes": ["A learned potential took the relaxation's first steps, and DFT finished it. No distortion of lower symmetry was looked for, except any that an order of spins or orbitals brings, so the crystal may be unstable against one.", "The values with spin–orbit coupling rest on a further run, with no atom moved and the spins started along c. All the others leave it out. In our tests on six compounds, our DFT code and VASP differed by 0.01 eV per atom on average in the coupling's effect on the formation energy.", "The hull is built from a list of measured and predicted phases of these elements, in the same method. Most of those were relaxed by a learned potential and then loosely by DFT, which in a few left the potential's cell as it was.", "The energies of the metals with a U, and of O₂, F₂ and Cl₂, each have a shift that is fitted to measured formation enthalpies.", "A label such as O1 counts that element's sites, in the structure's order.", "The formation energy is relative to hcp Tl, Cu's fitted energy, trigonal Se and O₂'s fitted energy.", "Our list of phases has no other structure of this formula, so none was compared.", "Its gap is called direct or indirect in the zone of the magnetic cell, which is twice as large as the crystal's primitive cell and folds its bands.", "In our tests on ten oxides and oxychlorides of divalent Cu, the gap in r²SCAN with a U missed measured ones by 0.4 eV on average, and was from 1.0 too narrow to 0.4 too wide.", "r²SCAN+U+rVV10 can choose the wrong magnetic order, or give one to a crystal that really has none.", "Where Cu is beyond divalent, the gap and the moments can be false: r²SCAN with a U gave both to LaCuO₃, whose films are paramagnetic metals (Wang et al., arXiv:2504.07369, 2025)."], "caution": "Some of these results are doubtful; see the notes after them.", "values": {"formation_energy_eV_per_atom": -0.884, "energy_above_hull_meV_per_atom": 39, "band_gap_eV": 1.58, "gap_is_direct": false, "least_direct_gap_eV": 1.61, "density_g_per_cm3": 6.41, "volume_Å3_per_atom": 17.1, "magnetic_order": "antiferromagnetic", "kind_of_order_is_decided_in_this_method": true, "net_moment_μB_per_formula_unit": 0.0, "formation_energy_with_spin_orbit_eV_per_atom": -0.852, "band_gap_with_spin_orbit_eV": 1.58, "dimensions_of_bonding": 1, "is_polar": false, "nearest_neighbours_Å": {"Se–O": 1.69, "Cu–O": 1.93, "Tl–O": 2.47}, "neighbours": {"Tl": "5 O (1 at 2.47, 2 at 2.71 and 2 at 3.00 Å) [2 more O at 3.59 Å]", "Cu": "4 O at 1.93 Å [CuO₄ square, angles 85 to 95°]", "Se": "3 O (1 at 1.69 and 2 at 1.71 Å) [SeO₃ trigonal pyramid]", "O1": "1 Se at 1.69 Å and 3 Tl (1 at 2.47 and 2 at 3.00 Å)", "O2": "1 Se at 1.71 Å, 1 Cu at 1.93 Å (Se–O–Cu 133°) and 1 Tl at 2.71 Å"}, "shortest_distances_of_other_pairs_Å": {"Tl–Tl": 3.62, "Tl–Cu": 3.78}, "lowest_mixture_of_other_formulas": [{"formula": "Tl2SeO3", "space_group": "P2_1/c", "share_of_atoms": 0.545, "formation_energy_eV_per_atom": -0.962, "structure_is_from": "OQMD"}, {"formula": "CuSeO3", "space_group": "Pbca", "share_of_atoms": 0.455, "formation_energy_eV_per_atom": -0.875, "structure_is_from": "the Materials Project"}], "energy_above_that_mixture_meV_per_atom": 39}, "structure": {"cell": {"a": 11.952, "b": 5.253, "c": 7.609, "beta": 128.05}, "sites": [["Tl", "4i", 0.1861, 0, 0.7404], ["Cu", "2a", 0, 0, 0], ["Se", "4i", 0.4429, 0, 0.6818], ["O", "4i", 0.378, 0, 0.1481], ["O", "8j", 0.1063, 0.2492, 0.2354]], "relaxed_in": "r²SCAN+U+rVV10 (U = 3 eV on Cu)", "before_relaxation": {"source": "a calculated one from the Alexandria database", "space_group": "C2/m", "cell": {"a": 12.69, "b": 5.355, "c": 8.125, "beta": 128.02}, "sites": [["Tl", "4i", 0.2, 0, 0.7493], ["Cu", "2a", 0, 0, 0], ["Se", "4i", 0.4523, 0, 0.7012], ["O", "4i", 0.3767, 0, 0.142], ["O", "8j", 0.0965, 0.248, 0.2238]]}}, "notes_on_the_results": {"notes": ["Through its 5 O, Tl shares edges with 2 Tl and 1 Se, and corners with 2 Tl (Tl–O–Tl 122°), 2 Cu and 3 Se. Through its 4 O, Cu shares corners with 4 Tl and 4 Se. Through its 3 O, Se shares an edge with 1 Tl, and corners with 3 Tl and 2 Cu.", "The strongest bonds, judged by their lengths, form chains, and the shortest contact between those is Tl–O at 3.00 Å.", "Occupations of the d shells' natural orbitals, out of 1 for each spin, with U = 3 eV on Cu: Cu, majority 1.00 × 2, 0.99, 0.98 × 2 and minority 1.00 × 2, 0.99, 0.97, 0.38.", "The electrons with a U may settle in several states, and this is the lowest that a search found in this cell."]}, "run_times": {"relaxation_and_ground_state": ["The learned potential PET-MAD, first guess at the structure, which DFT may not use (11 atoms): 11 s on 4 vCPUs (AMD EPYC).", "Our DFT code, r²SCAN+U+rVV10 single point, 10 runs: from 5 s (11 atoms, 45 k-points, light settings) to 24 s (11 atoms, 45 k-points, spin-polarised) on 4 vCPUs, summing to 2.7 min.", "Our DFT code, r²SCAN+U+rVV10 single point, 6 runs (spin-polarised, light settings): from 7 s (22 atoms, 30 k-points) to 48 s (44 atoms, 32 k-points) on 16 vCPUs (Intel Xeon), summing to 1.8 min.", "Our DFT code, r²SCAN+U+rVV10 search for the lowest filling of the orbitals, 2 runs (spin-polarised, light settings): 21 s (11 atoms, 16 k-points) and 24 s (22 atoms, 9 k-points) on 4 vCPUs (Intel Xeon).", "Our DFT code, r²SCAN+U+rVV10 relaxation, 4 runs (spin-polarised): from 13 s (11 atoms, 240 k-points, 2 steps) to 30 s (22 atoms, 120 k-points, 2 steps) on 16 vCPUs (Intel Xeon), summing to 86 s.", "Our DFT code, r²SCAN+U+rVV10 single point with band energies, 4 runs (22 atoms, spin-polarised): from 14 s (24 k-points, bands at 12 k-points) to 49 s (120 k-points, bands at 62 k-points) on 16 vCPUs, summing to 1.8 min.", "Our DFT code, r²SCAN+U+rVV10+SOC single point with band energies (22 atoms, 24 k-points, bands at 12 k-points): 46 s on 16 vCPUs (Intel Xeon).", "Together these used 1.8 vCPU-hours."]}}